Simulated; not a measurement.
{"title": "Selective deposition: binding and first reactions of SiMe₃(NMe₂) [(dimethylamino)trimethylsilane] on bare Ir(111)", "notation": "A star marks what is bound to the surface. Me is methyl and NMe₂ is dimethylamido.", "series": [{"series": "Selective deposition: SiMe₃(NMe₂) [(dimethylamino)trimethylsilane] on each surface", "what_changes": "the surface"}, {"series": "Selective deposition: each inhibitor on bare Ir(111)", "what_changes": "the inhibitor"}], "method": {"slab": "The slab was cut from the bulk crystal, with 4 atomic layers. The lowest 2 are held at the bulk's places. For this record DFT relaxed all but the 32 held atoms of the slab's 64 (Ir₆₄), in a periodic cell of 10.84 by 10.84 Å at 120° (1.02 nm²) that is 27.5 Å high.", "dft": "Plane-wave PAW DFT, with a cutoff of 570 eV (around which the plane waves fade out), a 3×3 mesh of k-points shifted from Γ by 0.5 and 0.5 of a step, Gaussian smearing of 0.2 eV and a dipole correction. Each gas is one molecule in a box, at the same cutoff. Structures were converged on r²SCAN+rVV10's own forces, to 0.03 eV/Å unless a doubt says otherwise, by our optimiser, in which a learned potential only chooses the next point. Each energy is then a single point with a search for lower electronic states, magnetic ones included. The values in optB88-vdW, rev-vdW-DF2 and RPBE are such single points on r²SCAN+rVV10's structures, and not those methods' own minima or saddles. RPBE has no dispersion term, so can put a state that dispersion binds, as it does a large adsorbed molecule, far too high.", "search_for_poses": "Poses of the whole molecule were proposed by the learned potential PET-MAD-S 1.6.0 and another learned potential, from 240 starts and by brief heating. DFT relaxed 6 of the lowest. The bound state is the lowest that stayed whole, of those and of the reactions' own starts, and a lower one may exist.", "search_for_reactions": "The sorts of reaction were chosen by rule, from the molecule's groups and the face's sites. Each was searched with the potential PET-MAD (PET-MAD-S 1.6, learned from r²SCAN without spin), with D3(BJ) added, from many docked starts at a few sites of each kind and from the lowest poses, by climbing from half-made bonds and by driving them. DFT followed the likeliest paths of the likeliest sorts, going by their tops and by how firmly their products are held. A product is its own path's, and a lower one may lie at another site. A saddle has a negative curvature in DFT, and was followed down on both sides. No barrier was searched for between the gas, the bound state and a path's own start. A lower path, or another reaction altogether, may exist.", "warnings": "The optimiser's points go through the program's interface for dynamics, which can warn of a trajectory's energy whenever the search jumps to an unrelated structure. A real change of electronic state at a given structure shows against its single point, and is then listed as a doubt.", "states": "All of these are r²SCAN+rVV10's, unless a key names another method. An atom's number is its place in the cell, and a bonded neighbour is any atom within about 1.3 times the sum of the covalent radii, which at a saddle can be a mere contact. Energies count from the surface before the step, with any arriving gas far away. An imaginary wavenumber is from DFT's curvature along a direction that the optimiser's model gave, so its size is a lower limit. Atoms' moments are Hirshfeld's. Where a molecule has no bound empty level, its LUMO is a state of its box. A d band's centre is taken from 10 eV below the Fermi level to 5 eV above. The dipole is the whole cell's, and is positive where its positive end is on top. Lists of vibrations hold the other atoms still, and so can give a smaller imaginary one. Positions are those of the molecule and the atoms that hold it, with the vacuum along +z."}, "known_errors": ["This method's transition states missed our check against measurements: r²SCAN+rVV10 put 18 of 19, mostly of small molecules on silicon and metals, lower against the gas than experiments do, and was off by 0.38 eV on average (76% of their mean size, or 3.7 decades in a rate at 250 °C), and rev-vdW-DF2 by 0.30 eV (59%). A second check judged r²SCAN+rVV10's mean errors by pass marks that we fixed beforehand. Its measurements are mostly of small molecules, and its desorptions mostly of weakly bound ones, near 200 K. The 55 free-energy barriers to desorption from metals were 22% off, mostly too high, which passes, but is no better than guessing one value for all (rev-vdW-DF2 was 30% off, mostly too low, and misses). Without Au and Ag r²SCAN+rVV10's error is 32%, which would miss. The 31 on bare oxides and graphite were 18% off, which passes (rev-vdW-DF2 was 29% off, and misses). The 20 prefactors of desorption were 1.5 decades off, mostly too high, which only just passes, but is no better than guessing one value for all. The 16 free-energy barriers to a first reaction on metals were 26% off, mostly too low, which misses (rev-vdW-DF2 was 26% off, mostly too low, and misses). The 14 free-energy barriers to a layer's decomposition on metals were 51% off, mostly too high, which misses, and is no better than guessing one value for all (rev-vdW-DF2 was 50% off, and misses). The worst was four times too high, in a perfect layer that left its fragments no free site, and 3 more layers gave no value. The 10 chances that a precursor reacts at a collision were 4.2 decades off, too high in 8, which misses, and is no better than guessing one value for all (rev-vdW-DF2 was 4.0 decades off, too high in 8, and misses). About half of those references are our estimates from the dose that saturates a face, whereas the calculation is for its best site. The 12 chances that H₂ or CH₄ reacts at a collision with a metal were 1.6 decades off, too high in 12, which passes (rev-vdW-DF2 was 1.0 decades off, too high in 10, and passes). The 43 full layers' densities were 27% off, which misses. On metals the outcome was right for 42 of 43 molecules that react on heating, and 18 of 27 that leave whole, which misses. Another 5 of its slowest cases hadn't ended. No rate was checked for a precursor of Mo, Ru or Hf, on a native oxide, or for any precursor on a layer.", "In r²SCAN+rVV10, 39 bound states moved by 0.02 eV on average (1% of the binding), and by 0.2 eV at most. The tops of 34 fastest reactions moved by 0.11 eV (11% of the barrier): four were lower by 0.1 to 0.5 eV, and three were higher, the worst by 0.8 and 1.2 eV. Once a slower reaction's top fell by 0.5 eV, which made it the fastest. Both searches share their potentials and their rules for sites, so they can miss the same path.", "Outside the rates, energies are electronic ones, extrapolated to no smearing, with no zero-point, thermal or entropy terms and no spin–orbit coupling. They hold for this slab and coverage, and the slab's size wasn't varied for this case.", "The face is one ideal slab, without steps, defects or impurities other than any that its description names, and it carries one such molecule in each cell.", "These are calculated steps on ideal slabs, and no forecast of whether or where a film grows, even where the methods agree. A rule that we built on such steps called 22 of 50 published cases of selective deposition rightly (44%), where always saying “no selectivity” gets 25."], "binding": {"value": {"quantity": "adsorption energy, which is negative where it binds. With its sign turned it's the barrier to desorption, if none lies in the way of adsorption", "eV": {"r²SCAN+rVV10": -1.42, "optB88-vdW": -1.17, "rev-vdW-DF2": -1.08, "RPBE": 0.67}, "agreement": "The slab's 3 methods with dispersion agree on the sign, and span 0.34 eV, or 24% of r²SCAN+rVV10's value. RPBE, without dispersion, has the opposite sign to r²SCAN+rVV10."}, "relaxed_poses_above_the_lowest_in_r²SCAN+rVV10_eV": "0.00, 0.00, 0.00, 0.28, 0.28, 0.28. These are the relaxations' own energies, before any search for a lower magnetic state.", "held_by": "1 bond between its N and the face's Ir", "shortest_distances_Å": {"its N to the face's Ir": 2.31}, "its_most_stretched_bond": "Si–N, by 6%", "states": {"the surface alone": {"bonded_neighbours_Å": {"Ir57": "9 Ir at 2.68 to 2.71", "Ir58": "9 Ir at 2.68 to 2.71"}, "bader_charges_e": {"Ir57": -0.07, "Ir58": -0.07}, "work_function_eV": 5.63, "d_band_centres_from_the_fermi_level_eV": {"Ir57": -2.39, "Ir58": -2.39}, "dipole_e_Å": 0.01}, "the free molecule": {"bonded_neighbours_Å": {"Si65": "N79 1.73, C66 1.87, C70 1.87, C74 1.88", "N79": "C78 1.45, C80 1.45, Si65 1.73", "H85": "C80 1.10"}, "bader_charges_e": {"Si65": 3.02, "N79": -1.51, "H85": -0.03}, "homo_lumo_gap_eV": {"r²SCAN+rVV10": 4.76}}, "the bound molecule": {"bonded_neighbours_Å": {"Ir57": "9 Ir at 2.66 to 2.74", "Ir58": "N79 2.31, 9 Ir at 2.73 to 2.81", "Si65": "N79 1.85, C74 1.85, C66 1.86, C70 1.88", "N79": "C80 1.49, C78 1.49, Si65 1.85, Ir58 2.31", "H85": "C80 1.10"}, "bader_charges_e": {"Ir57": -0.08, "Ir58": 0.09, "Si65": 2.97, "N79": -1.34, "H85": 0.02, "sum over the atoms from the gas": 0.18}, "work_function_eV": 4.0, "dipole_e_Å": 0.92}}, "vibrations": {"method": "r²SCAN+rVV10, harmonic, with imaginary wavenumbers written as negative", "moving_atoms": "C5H15NSi", "zero_point_energy_less_the_reactants_eV": 0.01, "wavenumbers_per_cm": [3115, 3098, 3095, 3093, 3088, 3074, 3047, 3034, 3020, 3018, 3013, 2939, 2937, 2922, 2904, 1478, 1469, 1462, 1452, 1447, 1436, 1433, 1424, 1419, 1406, 1402, 1400, 1279, 1271, 1267, 1219, 1158, 1117, 1084, 1006, 893, 852, 842, 821, 762, 757, 695, 680, 667, 651, 583, 463, 372, 361, 336, 329, 290, 269, 249, 240, 204, 187, 179, 163, 150, 107, 84, 66, 54, 38, 18]}, "positions_Å": "Ir57 5.43 6.24 12.55; Ir58 4.07 8.60 12.76; Si65 4.14 9.89 16.10; C66 2.55 10.85 15.97; H67 1.72 10.34 16.47; H68 2.69 11.82 16.45; H69 2.23 11.06 14.94; C70 4.30 9.35 17.89; H71 4.16 10.25 18.50; H72 5.29 8.96 18.12; H73 3.56 8.62 18.22; C74 5.65 10.91 15.75; H75 6.55 10.31 15.61; H76 5.81 11.55 16.63; H77 5.55 11.58 14.89; C78 2.81 7.65 15.45; N79 4.05 8.37 15.06; C80 5.19 7.51 15.47; H81 1.93 8.22 15.15; H82 2.80 7.48 16.53; H83 2.78 6.67 14.95; H84 6.14 7.99 15.25; H85 5.15 6.56 14.91; H86 5.12 7.27 16.53"}, "reactions": [{"sort": "scission of one of its C–H bonds", "equation": "SiMe₃(NMe₂) → C₅H₁₄NSi* + H*, by C–H scission", "reacting_bonds": {"where_the_path's_search_began": "at a C bonded to three H and one Si, with the molecule's H brought to an Ir atom bonded to nine Ir, and its C to an Ir atom bonded to nine Ir", "bonds_to_break": ["C66–H67"], "pairs_that_the_search_drew_together": ["H67–Ir52", "C66–Ir51"]}, "outcome": "One saddle was found on the path. The product has a lower form, which a learned potential found and DFT relaxed, and the way to it wasn't calculated. The reaction energy is that form's.", "values": [{"quantity": "barrier, from the bound molecule to the highest saddle", "eV": {"r²SCAN+rVV10": 0.38, "optB88-vdW": 0.6, "rev-vdW-DF2": 0.47, "RPBE": 0.74}, "agreement": "The slab's 3 methods with dispersion span 0.22 eV, or 58% of r²SCAN+rVV10's value."}, {"quantity": "energy of the highest saddle, from the reactants apart", "eV": {"r²SCAN+rVV10": -1.03, "optB88-vdW": -0.57, "rev-vdW-DF2": -0.61, "RPBE": 1.41}, "agreement": "The slab's 3 methods with dispersion agree on the sign, and span 0.46 eV, or 45% of r²SCAN+rVV10's value. RPBE, without dispersion, has the opposite sign to r²SCAN+rVV10."}, {"quantity": "reaction energy with all the products on the surface, from the reactants apart", "eV": {"r²SCAN+rVV10": -1.91, "optB88-vdW": -1.49, "rev-vdW-DF2": -1.47, "RPBE": 0.57}, "agreement": "The slab's 3 methods with dispersion agree on the sign, and span 0.44 eV, or 23% of r²SCAN+rVV10's value. RPBE, without dispersion, has the opposite sign to r²SCAN+rVV10."}], "states": [{"state": "the path's start", "is": "a minimum", "energy_eV": -1.42, "lengths_Å": {"C66–H67": 1.1, "H67–Ir52": 3.94, "C66–Ir51": 3.19}, "bonded_neighbours_Å": {"Ir51": "9 Ir at 2.66 to 2.73", "Ir52": "9 Ir at 2.67 to 2.74", "C66": "H69 1.09, H68 1.10, H67 1.10, Si65 1.85", "H67": "C66 1.10"}, "bader_charges_e": {"Ir51": -0.07, "Ir52": -0.1, "C66": -0.8, "H67": 0.03, "sum over the atoms from the gas": 0.18}, "work_function_eV": 4.01, "dipole_e_Å": 0.92, "other_bonds_since_the_reactants": "Ir56–N79 formed"}, {"state": "the saddle", "is": "a saddle", "energy_eV": -1.03, "lengths_Å": {"C66–H67": 1.39, "H67–Ir52": 3.72, "C66–Ir51": 2.28}, "imaginary_wavenumber_per_cm": 716, "bonded_neighbours_Å": {"Ir51": "H67 1.69, C66 2.28, 9 Ir at 2.73 to 2.79", "Ir52": "9 Ir at 2.65 to 2.76", "C66": "H69 1.09, H68 1.10, H67 1.39, Si65 1.85, Ir51 2.28", "H67": "C66 1.39, Ir51 1.69"}, "bader_charges_e": {"Ir51": 0.03, "Ir52": -0.1, "C66": -0.91, "H67": 0.08, "sum over the atoms from the gas": 0.18}, "work_function_eV": 3.87, "dipole_e_Å": 1.0, "other_bonds_since_the_reactants": "Ir56–N79 formed"}, {"state": "the path's end", "is": "a minimum", "energy_eV": -1.79, "lengths_Å": {"C66–H67": 3.2, "H67–Ir52": 4.29, "C66–Ir51": 2.11}, "bonded_neighbours_Å": {"Ir51": "C66 2.11, 9 Ir at 2.73 to 2.75", "Ir52": "9 Ir at 2.66 to 2.75", "C66": "H69 1.10, H68 1.10, Si65 1.84, Ir51 2.11", "H67": "Ir58 1.85, Ir63 1.89, Ir62 1.91"}, "bader_charges_e": {"Ir51": 0.09, "Ir52": -0.09, "C66": -0.94, "H67": -0.13, "sum over the atoms from the gas": -0.13}, "work_function_eV": 4.12, "dipole_e_Å": 0.86, "other_bonds_since_the_reactants": "Ir56–N79, Ir58–H67, Ir62–H67 and Ir63–H67 formed"}, {"state": "the settled product", "bonded_neighbours_Å": {"Ir51": "C66 2.11, 9 Ir at 2.71 to 2.75", "Ir52": "9 Ir at 2.65 to 2.75", "C66": "H69 1.10, H68 1.10, Si65 1.84, Ir51 2.11", "H67": "Ir58 1.59"}, "bader_charges_e": {"Ir51": 0.08, "Ir52": -0.08, "C66": -0.94, "H67": -0.09}, "work_function_eV": 4.13, "dipole_e_Å": 0.86}], "vibrations_at_its_top": {"method": "r²SCAN+rVV10, harmonic, with imaginary wavenumbers written as negative", "moving_atoms": "C5H15IrNSi", "zero_point_energy_less_the_reactants_eV": -0.09, "wavenumbers_per_cm": [3110, 3089, 3087, 3076, 3070, 3069, 3045, 3029, 3026, 3014, 2963, 2956, 2952, 2936, 1733, 1479, 1467, 1463, 1452, 1449, 1438, 1433, 1427, 1412, 1407, 1375, 1278, 1270, 1226, 1166, 1121, 1101, 1092, 1064, 1008, 900, 842, 817, 783, 749, 739, 698, 668, 637, 616, 542, 473, 374, 363, 337, 326, 311, 278, 266, 254, 228, 212, 205, 171, 164, 149, 137, 128, 115, 106, 80, 64, 62, -719]}, "positions_Å": {"the saddle": "Ir51 2.71 1.57 12.71; Ir52 1.32 3.93 12.55; Ir56 4.08 3.94 12.72; Si65 3.88 2.41 15.73; C66 2.46 1.49 14.97; H67 2.14 0.59 13.97; H68 2.46 0.55 15.54; H69 1.50 1.97 15.19; C70 5.50 1.50 15.80; H71 5.30 0.43 15.90; H72 6.06 1.83 16.68; H73 6.15 1.63 14.93; C74 3.36 2.66 17.52; H75 4.04 3.32 18.07; H76 3.40 1.69 18.01; H77 2.35 3.04 17.63; C78 2.96 4.92 15.45; N79 4.07 4.06 14.97; C80 5.32 4.67 15.49; H81 1.99 4.49 15.18; H82 3.03 5.91 14.97; H83 3.02 5.06 16.53; H84 6.19 4.11 15.14; H85 5.31 4.69 16.59; H86 5.41 5.69 15.12", "the settled product": "Ir51 2.69 1.55 12.67; Ir52 1.33 3.93 12.55; Ir56 4.07 3.93 12.73; Ir58 -1.36 -0.78 12.66; Si65 3.81 2.34 15.69; C66 2.48 1.47 14.77; H67 -1.36 -0.78 14.25; H68 2.48 0.42 15.09; H69 1.50 1.87 15.05; C70 5.46 1.47 15.79; H71 6.12 1.58 14.93; H72 5.28 0.40 15.91; H73 6.01 1.82 16.67; C74 3.26 2.58 17.47; H75 3.91 3.23 18.05; H76 3.27 1.60 17.94; H77 2.24 2.97 17.55; C78 2.94 4.89 15.44; N79 4.05 4.02 14.96; C80 5.30 4.61 15.50; H81 1.97 4.46 15.17; H82 3.02 5.88 14.97; H83 3.00 5.02 16.52; H84 6.17 4.05 15.14; H85 5.28 4.61 16.59; H86 5.39 5.65 15.15"}}, {"sort": "scission of its Si–NMe₂ bond", "equation": "SiMe₃(NMe₂) → SiMe₃* + NMe₂*", "reacting_bonds": {"where_the_path's_search_began": "with only the ligand brought to an Ir atom bonded to nine Ir", "bonds_to_break": ["Si65–N79"], "pairs_that_the_search_drew_together": ["N79–Ir49"]}, "outcome": "Three saddles were found on the path. The product has a lower form, which a learned potential found and DFT relaxed, and the way to it wasn't calculated. The reaction energy is that form's.", "doubts": ["Some of these results are doubtful; see the notes after them."], "values": [{"quantity": "barrier, from the bound molecule to the highest saddle", "eV": {"r²SCAN+rVV10": 1.08, "optB88-vdW": 1.12, "rev-vdW-DF2": 1.05, "RPBE": 1.34}, "agreement": "The slab's 3 methods with dispersion span 0.07 eV, or 6% of r²SCAN+rVV10's value."}, {"quantity": "energy of the highest saddle, from the reactants apart", "eV": {"optB88-vdW": -0.04, "rev-vdW-DF2": -0.03, "RPBE": 2.01}}, {"quantity": "reaction energy with all the products on the surface, from the reactants apart", "eV": {"r²SCAN+rVV10": -1.8, "optB88-vdW": -1.44, "rev-vdW-DF2": -1.41, "RPBE": 0.52}, "agreement": "The slab's 3 methods with dispersion agree on the sign, and span 0.39 eV, or 22% of r²SCAN+rVV10's value. RPBE, without dispersion, has the opposite sign to r²SCAN+rVV10."}], "notes": ["Where two minima follow each other on the path, the saddle between them wasn't located. They can differ in conformation or in bonding."], "states": [{"state": "saddle 1", "is": "a saddle", "lengths_Å": {"Si65–N79": 2.1, "N79–Ir49": 2.12}, "imaginary_wavenumber_per_cm": 83, "bonded_neighbours_Å": {"Ir49": "N79 2.12, 9 Ir at 2.69 to 2.77", "Si65": "C70 1.90, C74 1.90, C66 1.96, N79 2.10, Ir54 2.73", "N79": "C78 1.47, C80 1.48, Si65 2.10, Ir49 2.12"}, "bader_charges_e": {"Ir49": 0.17, "Si65": 2.59, "N79": -1.17, "sum over the atoms from the gas": 0.12}, "work_function_eV": 4.52, "dipole_e_Å": 0.63, "other_bonds_since_the_reactants": "Ir54–Si65 formed"}, {"state": "the settled product", "bonded_neighbours_Å": {"Ir49": "N79 2.16, 9 Ir at 2.64 to 2.79", "Si65": "C74 1.89, C70 1.89, C66 1.89, Ir50 2.41", "N79": "C78 1.47, C80 1.47, Ir52 2.11, Ir49 2.16"}, "bader_charges_e": {"Ir49": 0.12, "Si65": 2.66, "N79": -0.98}, "work_function_eV": 4.46, "dipole_e_Å": 0.67}], "notes_on_the_results": {"doubts": ["The single point of intermediate 2 has a force of 0.16 eV/Å, where the run that made its structure had 0.01. That run had no spin, and the single point has moments.", "The single point of saddle 2 has a force of 0.11 eV/Å, where the run that made its structure had 0.03. That run had no spin, and the single point has moments.", "The single point of intermediate 3 has a force of 0.16 eV/Å, where the run that made its structure had 0.01. That run had no spin, and the single point has moments.", "The single point of saddle 3 has a force of 0.15 eV/Å, where the run that made its structure had 0.03. That run had no spin, and the single point has moments.", "The single point of intermediate 4 has a force of 0.14 eV/Å, where the run that made its structure had 0.02. That run had no spin, and the single point has moments.", "The single point of the path's end has a force of 0.17 eV/Å, where the run that made its structure had 0.03. That run had no spin, and the single point has moments."]}}], "rates": {"about": "Rates are by transition-state theory, from each named method's energies on r²SCAN+rVV10's structures, with a value for each temperature. The spread is the range of the methods' logarithms. rev-vdW-DF2 and optB88-vdW are close kin, so their agreement shows little. Gases are ideal, with their translation, rigid rotation, symmetry number and spin. Calculated vibrations are r²SCAN+rVV10's harmonic ones, of the whole molecule and of the surface's light atoms that it engages. A small imaginary one counts as real, and any under 50 cm⁻¹ is raised to that. Estimated vibrations come from a rule of ours, which turns a gas's rigid motions into soft vibrations and is fitted to calculated ones, so their prefactors are only typical ones. On 919 calculated states, most of them outside that fit, it misses the free energy's thermal part by 12% on average (about 13-fold in a rate at 280 °C), and by far more with bulky ligands, so it's shifted to match a like calculated state where there is one. Every site is taken to cover 0.2 nm², to match the calculated one, to ignore its neighbours and to trap each molecule that strikes it while it's empty. Desorption follows from that by detailed balance. “At once” marks a constant over kT/h, about 10¹³ s⁻¹, where this theory fails and no spread is given. A reaction's rate is how fast an unreacted site is converted for good, if that were its only reaction. A product can fall back until its by-product leaves, or until a further step uses it up, which is assumed to take a second. Only the time that a site spends unreacted is counted, so a rate can exceed that step's. An H atom that splits off an arriving molecule on a metal is assumed not to return. The rate includes the wait for a molecule, so it can't exceed the collisions, and methods that all reach that limit may still differ on the barrier. Tunnelling, other conformers and a weakly bound molecule's free gliding are left out, so the spread isn't the whole error. These are single steps on an ideal face, and not rates of growth.", "celsius": [150, 250, 350, 450], "gas_pressure_Pa": 10, "log10_collisions_with_a_site_per_second": [4.4, 4.3, 4.3, 4.3], "the_whole_molecule": {"vibrations": "calculated", "entropy_of_adsorption_J_per_mol_K_at_250_C_and_1_bar": -205, "desorption": {"log10_prefactor_per_second_at_250_C": 18.8, "arrhenius_activation_energy_eV_at_250_C": {"r²SCAN+rVV10": 1.35, "rev-vdW-DF2": 1.01, "optB88-vdW": 1.1}, "log10_rate_constant_per_second": {"r²SCAN+rVV10": [2.7, 5.8, 7.9, 9.3], "rev-vdW-DF2": [6.7, 9.0, 10.6, 11.7], "optB88-vdW": [5.7, 8.2, 9.9, 11.1], "spread": [4.0, 3.2, 2.7, 2.4]}}, "log10_share_of_sites_taken_if_it_did_not_react": {"r²SCAN+rVV10": [0.0, -1.5, -3.6, -5.1], "rev-vdW-DF2": [-2.3, -4.7, -6.3, -7.4], "optB88-vdW": [-1.4, -3.9, -5.6, -6.8], "spread": [2.3, 3.2, 2.7, 2.3]}}, "reactions": [{"equation": "SiMe₃(NMe₂) → C₅H₁₄NSi* + H*, by C–H scission", "note": "By r²SCAN+rVV10 at 250 °C its H could return within a second, so its rate holds only if that H is carried off.", "vibrations": "calculated", "over_its_transition_state_from_the_bound_molecule": {"log10_prefactor_per_second_at_250_C": 11.6, "arrhenius_activation_energy_eV_at_250_C": {"r²SCAN+rVV10": 0.28, "rev-vdW-DF2": 0.37, "optB88-vdW": 0.49}, "log10_rate_constant_per_second": {"r²SCAN+rVV10": [8.3, 8.9, 9.4, 9.7], "rev-vdW-DF2": [7.3, 8.1, 8.7, 9.1], "optB88-vdW": [5.8, 6.9, 7.6, 8.2], "spread": [2.5, 2.0, 1.8, 1.5]}}, "log10_reverse_rate_constant_per_second": {"r²SCAN+rVV10": [2.9, 4.9, 6.2, 7.2], "rev-vdW-DF2": [3.1, 5.0, 6.3, 7.3], "optB88-vdW": [2.3, 4.4, 5.8, 6.8], "spread": [0.8, 0.6, 0.5, 0.5]}, "log10_chance_that_a_colliding_molecule_reacts_before_it_leaves": {"r²SCAN+rVV10": [0.0, 0.0, 0.0, -0.2], "rev-vdW-DF2": [-0.1, -1.0, -1.9, -2.6], "optB88-vdW": [-0.3, -1.4, -2.3, -2.9], "spread": [0.3, 1.4, 2.3, 2.7]}, "log10_rate_per_site_per_second_if_it_were_the_only_reaction": {"r²SCAN+rVV10": [4.4, 4.3, 4.3, 4.1], "rev-vdW-DF2": [4.3, 3.3, 2.3, 1.6], "optB88-vdW": [4.1, 2.9, 2.0, 1.4], "spread": [0.3, 1.4, 2.3, 2.7]}}, {"equation": "SiMe₃(NMe₂) → SiMe₃* + NMe₂*", "note": "By r²SCAN+rVV10 at 350 °C its product mostly falls back, so its rate rests on the assumed further step, and would be higher if that is quicker, as when its parts move apart on the metal or one of them desorbs.", "vibrations": "calculated and estimated", "over_its_transition_state_from_the_bound_molecule": {"log10_prefactor_per_second_at_250_C": 11.6, "log10_rate_constant_per_second": {"r²SCAN+rVV10": [-0.7, 1.7, 3.3, 4.5], "rev-vdW-DF2": [-0.2, 2.0, 3.6, 4.7], "optB88-vdW": [-1.1, 1.3, 3.0, 4.2], "spread": [0.9, 0.7, 0.6, 0.5]}}, "log10_rate_per_site_per_second_if_it_were_the_only_reaction": {"r²SCAN+rVV10": [-0.7, 0.2, -1.7, -3.6], "rev-vdW-DF2": [-2.6, -3.0, -4.8, -6.4], "optB88-vdW": [-2.5, -2.8, -4.6, -6.1], "spread": [1.9, 3.2, 3.1, 2.8]}}]}, "run_times": ["placing of the adsorbate's starts, by geometry alone: 5 s on 4 vCPUs (AMD EPYC).", "relaxations with a learned potential, and not DFT, 2 runs (86 atoms): 1 to 27 s each on one shared H100.", "anneals by molecular dynamics, and relaxations with a learned potential, and not DFT, 3 runs (86 atoms): 45 to 51 s each on one shared H100.", "search for poses with the learned potential PET-MAD-S 1.6.0 and D3 (86 atoms): 1,211 s on 16 vCPUs (Intel Xeon).", "r²SCAN+rVV10 relaxation, with the learned potential PET-MAD choosing the steps, 8 runs (64 to 86 atoms): 92 to 1,787 s each on 16 vCPUs (AMD EPYC, Intel Xeon).", "r²SCAN+rVV10 single point, with a search for lower electronic states, 15 runs (64 to 86 atoms): 586 to 4,557 s each on 16 vCPUs (AMD EPYC, Intel Xeon).", "r²SCAN+rVV10 relaxation of a molecule in the DFT code, with the learned potential PET-MAD choosing the steps (22 atoms): 38 s on 8 vCPUs (AMD EPYC).", "r²SCAN+rVV10 single point of a molecule in the DFT code, with a search for lower electronic states (22 atoms): 38 s on 8 vCPUs (AMD EPYC).", "search for the step's paths with the learned potential PET-MAD and D3(BJ), 2 runs (86 atoms): 1,288 to 3,727 s each on 16 vCPUs (AMD EPYC).", "r²SCAN+rVV10 search for saddles and their ends in the DFT code, with the learned potential PET-MAD choosing the steps, 2 runs (86 atoms): 2,427 to 25,085 s each on 32 vCPUs (Intel Xeon).", "rev-vdW-DF2 single point, with a search for lower electronic states, 4 runs (64 to 86 atoms): 285 to 1,077 s each on 16 vCPUs (AMD EPYC, Intel Xeon).", "optB88-vdW single point, with a search for lower electronic states, 4 runs (64 to 86 atoms): 294 to 1,047 s each on 16 vCPUs (AMD EPYC, Intel Xeon).", "RPBE single point, with a search for lower electronic states, 4 runs (64 to 86 atoms): 264 to 340 s each on 16 vCPUs (AMD EPYC).", "rev-vdW-DF2 single point of a molecule in the DFT code, with a search for lower electronic states (22 atoms): 26 s on 8 vCPUs (AMD EPYC).", "optB88-vdW single point of a molecule in the DFT code, with a search for lower electronic states (22 atoms): 27 s on 8 vCPUs (AMD EPYC).", "RPBE single point of a molecule in the DFT code, with a search for lower electronic states (22 atoms): 15 s on 8 vCPUs (AMD EPYC).", "rev-vdW-DF2 single points on 3 structures in the DFT code, with a search for lower electronic states (86 atoms): 1,214 s on 16 vCPUs (AMD EPYC).", "optB88-vdW single points on 3 structures in the DFT code, with a search for lower electronic states (86 atoms): 2,460 s on 16 vCPUs (Intel Xeon).", "RPBE single points on 3 structures in the DFT code, with a search for lower electronic states (86 atoms): 2,049 s on 16 vCPUs (AMD EPYC).", "r²SCAN+rVV10 relaxation, with the learned potential PET-MAD choosing the steps (86 atoms): 744 s on 32 vCPUs (Intel Xeon).", "r²SCAN+rVV10 single point, with a search for lower electronic states (86 atoms): 1,085 s on 32 vCPUs (Intel Xeon).", "rev-vdW-DF2 single points on 6 structures in the DFT code, with a search for lower electronic states (86 atoms): 1,506 s on 32 vCPUs (AMD EPYC).", "optB88-vdW single points on 6 structures in the DFT code, with a search for lower electronic states (86 atoms): 1,894 s on 32 vCPUs (AMD EPYC).", "RPBE single points on 6 structures in the DFT code, with a search for lower electronic states (86 atoms): 2,428 s on 32 vCPUs (Intel Xeon).", "r²SCAN+rVV10 force constants by finite differences in the DFT code, 7 runs (64 to 86 atoms): 209 to 9,116 s each on 16 vCPUs (AMD EPYC, Intel Xeon).", "r²SCAN+rVV10 force constants by finite differences in the DFT code (22 atoms): 1,966 s on 8 vCPUs (AMD EPYC)."]}